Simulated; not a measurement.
{"series": "Permittivity and gap: a (hkl) superlattice of perovskite SrTiO₃ and LaAlO₃, with 2 and 2 planes of cations in turn, stress-free", "what_changes": "the layers' plane", "about": "These values are gathered from the members' own records, and the series may have further members that aren't given here. A pair of members is compared in the methods that have both. The methods disagree on it if two put it in opposite orders, each by more than any stated margin, and it's otherwise too close to tell if one is within that margin. Signs are counted likewise. A percentage is null where the mean size is within the margin. Agreement between methods doesn't show that they're right.", "quantities": [{"quantity": "1000 over the static permittivity normal to the layers", "methods_and_checks": ["DFT in VASP at 0 K, in small ordered cells, from structures that the learned potential PET-MAD proposed. Each functional has its own relaxations. A ferroelectric cell's permittivity is that of one frozen domain. So a dopant or strain that makes it more polar can lower it here, and yet raise it at room temperature, by bringing the Curie point nearer. No such permittivity has a check against measurements. Of the checks against measurements that bear on such cells, r²SCAN+rVV10 passed 2 and missed 2, as the members' records say. None was of a superlattice. Undoped SrTiO₃ is slightly ferroelectric here in r²SCAN+rVV10 and PBEsol, but not in the LDA, so a change that undoes this can raise its permittivity. The real crystal isn't polar even when cold, because of its ions' quantum motion, which is left out here."], "members": [{"member": "(001)", "note": "By formal charges, its ions' shifts give a polarisation in µC/cm² of 4.4 in r²SCAN+rVV10, 4.5 in PBEsol and 3.8 in the LDA. Its own record lists a doubt.", "r²SCAN+rVV10": 32.9, "PBEsol": 30.7, "LDA": 33.1}, {"member": "(110)", "r²SCAN+rVV10": 21.2, "PBEsol": 19.4, "LDA": 23.0}, {"member": "(111)", "note": "By formal charges, its ions' shifts give a polarisation in µC/cm² of 3.9 in r²SCAN+rVV10, 4.6 in PBEsol and 4.2 in the LDA. Its own record lists a doubt.", "r²SCAN+rVV10": 23.9, "PBEsol": 21.7, "LDA": 24.1}], "agreement": {"margin": 0.5, "all methods": {"on_each_member's_sign": {"agree": 3, "disagree": 0}, "on_each_pair's_order": {"agree": 3, "disagree": 0}}, "PBEsol against r²SCAN+rVV10": {"on_each_member's_sign": {"agree": 3, "disagree": 0}, "on_each_pair's_order": {"agree": 3, "disagree": 0}, "mean_difference": -2.07, "mean_absolute_difference_as_percent_of_the_mean_size": 7.9, "mean_absolute_difference_in_changes_between_members_as_percent_of_their_mean_size": 3.4}, "LDA against r²SCAN+rVV10": {"on_each_member's_sign": {"agree": 3, "disagree": 0}, "on_each_pair's_order": {"agree": 3, "disagree": 0}, "mean_difference": 0.733, "mean_absolute_difference_as_percent_of_the_mean_size": 2.8, "mean_absolute_difference_in_changes_between_members_as_percent_of_their_mean_size": 13.7}}}, {"quantity": "1000 over the mean static permittivity", "methods_and_checks": ["DFT in VASP at 0 K, in small ordered cells, from structures that the learned potential PET-MAD proposed. Each functional has its own relaxations. A ferroelectric cell's permittivity is that of one frozen domain. So a dopant or strain that makes it more polar can lower it here, and yet raise it at room temperature, by bringing the Curie point nearer. No such permittivity has a check against measurements. Of the checks against measurements that bear on such cells, r²SCAN+rVV10 passed 2 and missed 2, as the members' records say. None was of a superlattice. Undoped SrTiO₃ is slightly ferroelectric here in r²SCAN+rVV10 and PBEsol, but not in the LDA, so a change that undoes this can raise its permittivity. The real crystal isn't polar even when cold, because of its ions' quantum motion, which is left out here."], "members": [{"member": "(001)", "note": "By formal charges, its ions' shifts give a polarisation in µC/cm² of 4.4 in r²SCAN+rVV10, 4.5 in PBEsol and 3.8 in the LDA. In PBEsol a direction is too flat to resolve, so the value may be as low as 0. Its own record lists a doubt.", "r²SCAN+rVV10": 19.2, "PBEsol": 15.2, "LDA": 19.7}, {"member": "(110)", "r²SCAN+rVV10": 20.7, "PBEsol": 18.8, "LDA": 22.2}, {"member": "(111)", "note": "By formal charges, its ions' shifts give a polarisation in µC/cm² of 3.9 in r²SCAN+rVV10, 4.6 in PBEsol and 4.2 in the LDA. Its own record lists a doubt.", "r²SCAN+rVV10": 24.0, "PBEsol": 22.2, "LDA": 24.3}], "agreement": {"margin": 0.4, "all methods": {"on_each_member's_sign": {"agree": 3, "disagree": 0}, "on_each_pair's_order": {"agree": 3, "disagree": 0}}, "PBEsol against r²SCAN+rVV10": {"on_each_member's_sign": {"agree": 3, "disagree": 0}, "on_each_pair's_order": {"agree": 3, "disagree": 0}, "mean_difference": -2.57, "mean_absolute_difference_as_percent_of_the_mean_size": 12.1, "mean_absolute_difference_in_changes_between_members_as_percent_of_their_mean_size": 45.8}, "LDA against r²SCAN+rVV10": {"on_each_member's_sign": {"agree": 3, "disagree": 0}, "on_each_pair's_order": {"agree": 3, "disagree": 0}, "mean_difference": 0.767, "mean_absolute_difference_as_percent_of_the_mean_size": 3.6, "mean_absolute_difference_in_changes_between_members_as_percent_of_their_mean_size": 25.0}}}, {"quantity": "the permittivity between fields of ±1 MV/cm normal to the layers", "methods_and_checks": ["DFT in VASP at 0 K, in small ordered cells, from structures that the learned potential PET-MAD proposed. Each functional has its own relaxations. Of the checks against measurements that bear on such cells, r²SCAN+rVV10 passed none and missed 1, as the members' records say. None was of a superlattice."], "members": [{"member": "(001)", "note": "Its own record lists a doubt.", "r²SCAN+rVV10": 30.4, "PBEsol": 32.5, "LDA": 30.2}, {"member": "(110)", "r²SCAN+rVV10": 47.0, "PBEsol": 51.4, "LDA": 43.3}, {"member": "(111)", "note": "Its own record lists a doubt.", "r²SCAN+rVV10": 42.0, "PBEsol": 46.1, "LDA": 41.5}], "agreement": {"margin": 1.3, "all methods": {"on_each_member's_sign": {"agree": 3, "disagree": 0}, "on_each_pair's_order": {"agree": 3, "disagree": 0}}, "PBEsol against r²SCAN+rVV10": {"on_each_member's_sign": {"agree": 3, "disagree": 0}, "on_each_pair's_order": {"agree": 3, "disagree": 0}, "mean_difference": 3.53, "mean_absolute_difference_as_percent_of_the_mean_size": 8.9, "mean_absolute_difference_in_changes_between_members_as_percent_of_their_mean_size": 13.9}, "LDA against r²SCAN+rVV10": {"on_each_member's_sign": {"agree": 3, "disagree": 0}, "on_each_pair's_order": {"agree": 3, "disagree": 0}, "mean_difference": -1.47, "mean_absolute_difference_as_percent_of_the_mean_size": 3.7, "mean_absolute_difference_in_changes_between_members_as_percent_of_their_mean_size": 21.1}}}, {"quantity": "the gap, in eV", "methods_and_checks": ["DFT in VASP at 0 K, in small ordered cells, from structures that the learned potential PET-MAD proposed. Each functional has its own relaxations, but for the hybrids and any G₀W₀, which are on the r²SCAN+rVV10 structures. Of the checks against measurements that bear on such cells, HSE06 passed 1 and missed none, as the members' records say. None was of a superlattice."], "members": [{"member": "(001)", "note": "Its own record lists a doubt.", "r²SCAN+rVV10": 2.08, "PBEsol": 1.75, "LDA": 1.71, "HSE06": 3.18, "dielectric-dependent hybrid": 3.35}, {"member": "(110)", "r²SCAN+rVV10": 2.78, "PBEsol": 2.45, "LDA": 2.44, "HSE06": 3.93, "dielectric-dependent hybrid": 4.08}, {"member": "(111)", "note": "Its own record lists a doubt.", "r²SCAN+rVV10": 3.1, "PBEsol": 2.75, "LDA": 2.74, "HSE06": 4.28, "dielectric-dependent hybrid": 4.45}], "agreement": {"margin": 0.02, "all methods": {"on_each_member's_sign": {"agree": 3, "disagree": 0}, "on_each_pair's_order": {"agree": 3, "disagree": 0}}, "PBEsol against r²SCAN+rVV10": {"on_each_member's_sign": {"agree": 3, "disagree": 0}, "on_each_pair's_order": {"agree": 3, "disagree": 0}, "mean_difference": -0.337, "mean_absolute_difference_as_percent_of_the_mean_size": 12.7, "mean_absolute_difference_in_changes_between_members_as_percent_of_their_mean_size": 2.0}, "LDA against r²SCAN+rVV10": {"on_each_member's_sign": {"agree": 3, "disagree": 0}, "on_each_pair's_order": {"agree": 3, "disagree": 0}, "mean_difference": -0.357, "mean_absolute_difference_as_percent_of_the_mean_size": 13.4, "mean_absolute_difference_in_changes_between_members_as_percent_of_their_mean_size": 2.9}, "HSE06 against r²SCAN+rVV10": {"on_each_member's_sign": {"agree": 3, "disagree": 0}, "on_each_pair's_order": {"agree": 3, "disagree": 0}, "mean_difference": 1.14, "mean_absolute_difference_as_percent_of_the_mean_size": 43.1, "mean_absolute_difference_in_changes_between_members_as_percent_of_their_mean_size": 7.8}, "dielectric-dependent hybrid against r²SCAN+rVV10": {"on_each_member's_sign": {"agree": 3, "disagree": 0}, "on_each_pair's_order": {"agree": 3, "disagree": 0}, "mean_difference": 1.31, "mean_absolute_difference_as_percent_of_the_mean_size": 49.2, "mean_absolute_difference_in_changes_between_members_as_percent_of_their_mean_size": 7.8}}}]}